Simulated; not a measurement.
{"formula": "In5GaF8", "space_group": "I-4", "property": "infrared spectrum", "method": {"name": "r²SCAN, from the harmonic vibrations at Γ and the Born charges", "program": "dft", "known_error": "In our tests of r²SCAN on 200 measured infrared and Raman lines of 41 crystals, half of the frequencies were within 1.6% and nine in ten within 7%, soft ones worst, but no intensity was compared with a measurement."}, "notes": ["By symmetry, the optical modes are 9A, seen in Raman spectra alone; and 10B + 10E, seen in both Raman and infrared spectra.", "Only a few kinds of bond are examined in naming a mode's motion, so it may also stretch others.", "An imaginary frequency means that in r²SCAN the crystal would distort along that vibration.", "The lines are at their harmonic, transverse frequencies, and a negative one is imaginary. Stability away from Γ wasn't calculated. Intensities are areas, averaged over directions and for a mole of the formula as it's written. A relative one has the largest as 100, and is null where symmetry forbids the line. Brackets give the direction of the field that is absorbed. Only the main shares of the kinetic energy are given.", "The remaining notes are on the crystal's structure and ground state.", "The gap of a halide in r²SCAN is typically 25 to 35% too narrow, by our tests."], "values": {"infrared_active_lines": 20, "strongest_line_cm-1": null, "as_calculated_for_the_unstable_structure": {"strongest_line_cm-1": 175, "its_intensity_km_per_mol": 1308, "total_intensity_km_per_mol": 4783, "highest_polar_longitudinal_frequency_cm-1": 623, "lines": [{"frequency_cm-1": -28, "symmetry": "E (⊥ c)", "relative_intensity": 2, "raman_active": true, "kinetic_energy": "F 67%, In 29%"}, {"frequency_cm-1": 29, "symmetry": "A", "relative_intensity": null, "raman_active": true, "kinetic_energy": "In 91%"}, {"frequency_cm-1": 31, "symmetry": "E (⊥ c)", "relative_intensity": 0, "raman_active": true, "kinetic_energy": "In 66%, F 34%"}, {"frequency_cm-1": 45, "symmetry": "B (∥ c)", "relative_intensity": 3, "raman_active": true, "kinetic_energy": "F 40%, Ga 30%, In 30%", "motion": "shifts GaF₄ groups"}, {"frequency_cm-1": 50, "symmetry": "E (⊥ c)", "relative_intensity": 3, "raman_active": true, "kinetic_energy": "In 69%, F 21%"}, {"frequency_cm-1": 51, "symmetry": "B (∥ c)", "relative_intensity": 3, "raman_active": true, "kinetic_energy": "In 90%"}, {"frequency_cm-1": 56, "symmetry": "A", "relative_intensity": null, "raman_active": true, "kinetic_energy": "F 94%", "motion": "turns GaF₄ groups"}, {"frequency_cm-1": 58, "symmetry": "E (⊥ c)", "relative_intensity": 14, "raman_active": true, "kinetic_energy": "In 46%, F 35%, Ga 19%"}, {"frequency_cm-1": 78, "symmetry": "A", "relative_intensity": null, "raman_active": true, "kinetic_energy": "In 94%"}, {"frequency_cm-1": 80, "symmetry": "B (∥ c)", "relative_intensity": 2, "raman_active": true, "kinetic_energy": "In 95%"}, {"frequency_cm-1": 94, "symmetry": "B (∥ c)", "relative_intensity": 13, "raman_active": true, "kinetic_energy": "In 91%"}, {"frequency_cm-1": 96, "symmetry": "E (⊥ c)", "relative_intensity": 28, "raman_active": true, "kinetic_energy": "In 89%"}, {"frequency_cm-1": 139, "symmetry": "A", "relative_intensity": null, "raman_active": true, "kinetic_energy": "F 92%", "motion": "bends GaF₄ groups"}, {"frequency_cm-1": 147, "symmetry": "E (⊥ c)", "relative_intensity": 18, "raman_active": true, "kinetic_energy": "F 87%"}, {"frequency_cm-1": 150, "symmetry": "A", "relative_intensity": null, "raman_active": true, "kinetic_energy": "F 67%, In 33%"}, {"frequency_cm-1": 153, "symmetry": "B (∥ c)", "relative_intensity": 0, "raman_active": true, "kinetic_energy": "F 97%", "motion": "bends GaF₄ groups"}, {"frequency_cm-1": 159, "symmetry": "A", "relative_intensity": null, "raman_active": true, "kinetic_energy": "In 67%, F 33%"}, {"frequency_cm-1": 172, "symmetry": "B (∥ c)", "relative_intensity": 58, "raman_active": true, "kinetic_energy": "F 74%, Ga 16%"}, {"frequency_cm-1": 175, "symmetry": "E (⊥ c)", "relative_intensity": 100, "raman_active": true, "kinetic_energy": "F 78%"}, {"frequency_cm-1": 186, "symmetry": "B (∥ c)", "relative_intensity": 0, "raman_active": true, "kinetic_energy": "F 95%"}, {"frequency_cm-1": 194, "symmetry": "E (⊥ c)", "relative_intensity": 10, "raman_active": true, "kinetic_energy": "F 80%, Ga 17%", "motion": "bends GaF₄ groups"}, {"frequency_cm-1": 199, "symmetry": "A", "relative_intensity": null, "raman_active": true, "kinetic_energy": "F 100%"}, {"frequency_cm-1": 201, "symmetry": "B (∥ c)", "relative_intensity": 1, "raman_active": true, "kinetic_energy": "F 83%"}, {"frequency_cm-1": 217, "symmetry": "B (∥ c)", "relative_intensity": 16, "raman_active": true, "kinetic_energy": "F 97%"}, {"frequency_cm-1": 217, "symmetry": "E (⊥ c)", "relative_intensity": 26, "raman_active": true, "kinetic_energy": "F 94%"}, {"frequency_cm-1": 288, "symmetry": "A", "relative_intensity": null, "raman_active": true, "kinetic_energy": "F 99%"}, {"frequency_cm-1": 601, "symmetry": "A", "relative_intensity": null, "raman_active": true, "kinetic_energy": "F 100%", "motion": "stretches Ga–F symmetrically"}, {"frequency_cm-1": 605, "symmetry": "B (∥ c)", "relative_intensity": 24, "raman_active": true, "kinetic_energy": "F 75%, Ga 25%", "motion": "stretches Ga–F antisymmetrically"}, {"frequency_cm-1": 612, "symmetry": "E (⊥ c)", "relative_intensity": 44, "raman_active": true, "kinetic_energy": "F 74%, Ga 26%", "motion": "stretches Ga–F antisymmetrically"}]}}, "structure": {"cell": {"a": 7.323, "c": 10.393}, "sites": [["In", "2a", 0, 0, 0], ["In", "8g", 0.0167, 0.2429, 0.6229], ["Ga", "2c", 0, 0.5, 0.25], ["F", "8g", 0.0144, 0.3103, 0.8444], ["F", "8g", 0.0713, 0.313, 0.1532]], "relaxed_in": "r²SCAN", "starting_structure": "a calculated one from the Alexandria database"}, "ground_state": {"method": "r²SCAN", "program": "dft", "energy_above_hull_meV_per_atom": 87, "magnetic_order": "none"}, "notes_on_the_results": {"notes": ["No line or strength counts as a value, since the structure is unstable.", "The Born charges, as means over directions and each element's atoms, are 2.00 for In, 3.23 for Ga and −1.65 for F. A line's dipole needn't follow from the mean Born charges, since their principal values run from 1.00 to 3.71 for In and from −2.35 to −0.98 for F."]}, "run_times": {"this_property": ["r²SCAN DFPT Γ-point phonons, permittivity and Born charges with their ground state (14 atoms, 4×4×4 k-mesh, further k-points of its own for the field's response): 2.4 min on 16 vCPUs (AMD EPYC)."]}}